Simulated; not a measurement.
{"formula": "Ag(O2)F", "space_group": "C222_1", "property": "electric field gradients and quadrupole couplings", "method": {"name": "r²SCAN", "program": "dft", "known_error": "In our tests on 74 crystals, none a known magnet or with a U, 83 quadrupole couplings lay typically 10% from the measured ones, but small ones can be far off, and in four salts with nearly degenerate d orbitals Fe's Mössbauer splittings were mostly 1.6 to 3 times too large."}, "notes": ["The gradients are for atoms at rest. Vzz is the tensor's principal value of largest size. A coupling is the size of eQVzz/h, for the isotope's tabulated quadrupole moment Q (Stone, IAEA, INDC(NDS)-0833, 2021).", "The gradients are those of the magnetic state, whose order, uneven filling of the orbitals or slight distortion can give a site a gradient or an asymmetry that the structure's symmetry forbids. Where it makes a site's atoms differ, the largest is given. An NQR line leaves out the hyperfine field of that order, which would split it.", "The remaining notes are on the crystal's structure and ground state.", "Where the moments lie on non-metals, the gap in r²SCAN can be far narrower than a hybrid functional's.", "r²SCAN can choose the wrong magnetic order, or give one to a crystal that really has none."], "caution": "Some of these results are doubtful; see the notes after them.", "values": {"sites": {"Ag": {"Vzz_1e21_V_per_m2": 8.47, "asymmetry": 0.81}, "O": {"Vzz_1e21_V_per_m2": 16.4, "asymmetry": 0.24, "Vzz_axis": "towards a neighbouring O", "isotope": "17O", "quadrupole_coupling_size_MHz": 10.2, "highest_NQR_line_MHz": 3.01}, "F": {"Vzz_1e21_V_per_m2": -3.23, "asymmetry": 0.32}}}, "structure": {"cell": {"a": 4.325, "b": 12.856, "c": 4.155}, "sites": [["Ag", "4b", 0, 0.1715, 0.25], ["O", "8c", 0.242, 0.0458, 0.546], ["F", "4b", 0, 0.7463, 0.25]], "relaxed_in": "r²SCAN", "starting_structure": "a calculated one from the Open Quantum Materials Database"}, "ground_state": {"method": "r²SCAN", "program": "dft", "energy_above_hull_meV_per_atom": 69, "magnetic_order": "antiferromagnetic"}, "notes_on_the_results": {"notes": ["By Löwdin's projections, O's p orbital along the axis of Vzz holds 1.15 electrons, and the two across it 1.55 each on average. These counts move charge from anions to cations, so they compare only between sites with like neighbours, and to about 0.03 electron. In our tests such counts followed large changes of a gradient, but not always those of about 10%.", "Where the asymmetry is near 1, Vzz's sign and axis say little.", "The remaining notes are on the crystal's structure and ground state.", "The crystal's relaxation began in space group P2_1 with 8 atoms in the primitive cell, and ended within 0.03 Å of the higher symmetry of space group C222_1.", "Only estimates put some other structures of this formula higher, so one may still be lower. They rest partly on a stored DFT result in the DFT code's r²SCAN+D3, shifted by a fit to the scale of the DFT code's r²SCAN, and partly on a structure that a learned potential relaxed, and DFT didn't."]}, "run_times": {"this_property": ["r²SCAN single point with electric field gradients (8 atoms, 324 k-points, spin-polarised): 34 s on 16 vCPUs (AMD EPYC).", "r²SCAN single point (8 atoms, 324 k-points, spin-polarised): 43 s on 16 vCPUs (AMD EPYC).", "Together these used 21 vCPU-minutes."]}}